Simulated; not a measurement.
{"material": "amorphous SiO₂/largely crystalline HfO₂ with an oxide layer of 50% Be and 50% Zr", "family": "dipole layers between amorphous silica and largely crystalline hafnia", "design": {"dopant": "Zr", "codopant": "Be", "share": 50}, "added_cations_1e14_per_cm2": {"Be": 3.63, "Zr": 3.63}, "method": "Learned potentials made this structure. NEP89 quenched the two films, and PET-MAD relaxed them, and then, with every mass set to 25 u, melted the middle of the stack at 5000 K, held it at 3200 K for 4.5 ps, cooled it to 1400 K in 9 ps and then to 100 K, and relaxed it. r²SCAN at 500 eV (PAW, Γ point, dipole correction) then relaxed it for up to 12 steps, towards 0.12 eV/Å. Atoms tagged 0 stayed where the potentials put them, and those tagged 2 moved as one body. The undoped stacks' and crystalline oxides' values were calculated beforehand in the DFT code, with the same PAW files. A threshold shift is the vacuum step of a blank, which is the same stack with a layer of HfO₂, less this stack's.", "check_against_measurements": "This method missed its check: for six elements, differences between mean shifts were 0.32 V off, where 0.25 was allowed and predicting no change gives 0.44. That supports a large change's direction, and not its size. The other quantities are unchecked. No measured shift was compared for Be. No measured shift was compared for Zr.", "limits": "There is no silicon channel, gate metal or fixed charge, and the layer was put at the interface by hand. The potentials have no explicit long-range electrostatics. PET-MAD's energies favour large dipoles more than r²SCAN's do, so it probably exaggerates differences between layers. The slab's free faces can set its gap. The melt's height is fixed by an assumed volume for each oxide, which the added thickness mostly repeats.", "note": "This is one small glass. Its step scatters from glass to glass by 0.6 to 1.2 V, depending on the layer, so only the mean of many is a prediction. A state's shares are as the DFT code divides it among the atoms, and another division would give other shares.", "zero_of_the_shifts": "The blank only adds HfO₂ to HfO₂, which should shift nothing, yet its vacuum step lies 0.26 ± 0.05 V from that of the stack with no layer, for an unknown cause. So the zero of these shifts is unsure by about that much, and those from the blank were mostly more negative than the measured ones.", "threshold_shift_of_all_cells_V": {"mean": 0.034, "standard_error": 0.067, "cells": 128, "mean_from_the_stack_with_no_layer": 0.299}, "r2SCAN": {"vacuum_step_hafnia_less_silica_eV": -2.005, "slab_gap_eV": 4.322, "highest_filled_state_shares": {"Si": 0.03, "O": 0.94, "Hf": 0.0, "Zr": 0.0, "Be": 0.02}, "lowest_empty_state_shares": {"Si": 0.0, "O": 0.38, "Hf": 0.54, "Zr": 0.08, "Be": 0.0}, "threshold_shift_V": 1.044, "largest_force_left_eV_per_angstrom": 0.032, "dopants": {"Be": {"effective_coordination_number": 3.28, "oxygen_bond_angstrom": 1.58, "share_of_its_oxygens_on_Si": 0.75, "share_of_its_oxygens_on_Hf": 0.17}, "Zr": {"effective_coordination_number": 5.03, "oxygen_bond_angstrom": 2.07, "share_of_its_oxygens_on_Si": 0.3, "share_of_its_oxygens_on_Hf": 0.6}}, "Si_O_Si_bridges": 40, "oxygens_on_one_Si": 16, "O_O_bonds": 0}, "structure_from_the_learned_potentials": {"cell_angstrom": [10.5, 10.5, 28.0], "elements": "Si O Si O O Si Si O Si O O O O Si O Si O O O O Si O Si O O Si Si Si O O O O Si O O Si O O O Si O O O Si O Si O O O O O O O Si Si O O O O O O O Si Si Si O Si O O Si O O Hf Hf Hf Hf Hf O O O Hf Hf O Hf Hf O O O O O O Hf O O O O O O Hf Hf O Hf O O O O O O Hf O O O Hf O Hf O Hf Hf O O O O O Hf O Hf O O O O O Hf Hf O Hf Hf O O O O O O O O Zr O Zr O O Zr Be O O Zr O O Be O O O O Be O Be", "tags": "11110010100100000000010111100001010100101010001010110011000111111111001122212222211122112112121211111212111212122212112122121212122112212111212211111111111111111111", "positions_angstrom": [[6.902, 4.721, 8.907], [5.383, 2.127, 11.538], [9.734, 0.001, 10.726], [8.047, 2.57, 12.271], [0.617, 8.298, 5.561], [5.634, 7.336, 8.242], [4.587, 3.174, 10.541], [6.863, 6.361, 8.691], [9.544, 6.943, 13.997], [8.092, 10.269, 7.637], [0.619, 5.64, 5.697], [4.833, 7.932, 9.525], [3.835, 1.949, 5.071], [0.667, 4.243, 6.527], [4.625, 6.351, 7.416], [8.202, 0.136, 6.043], [4.425, 3.103, 7.312], [7.179, 9.641, 5.231], [0.771, 4.534, 8.125], [8.822, 2.155, 8.272], [4.677, 1.736, 8.151], [5.515, 4.138, 9.596], [8.435, 2.931, 6.905], [2.475, 9.264, 9.643], [6.953, 4.479, 15.335], [3.103, 1.195, 14.22], [5.28, 0.58, 12.002], [1.352, 7.004, 6.157], [7.817, 1.752, 5.92], [5.42, 7.312, 5.069], [9.778, 3.491, 6.205], [10.253, 9.045, 10.102], [3.579, 0.453, 5.714], [7.926, 4.323, 10.101], [2.006, 3.444, 6.094], [3.804, 8.767, 10.472], [9.753, 10.49, 5.563], [1.272, 7.04, 7.79], [3.376, 7.975, 11.822], [5.799, 8.831, 5.636], [4.664, 10.109, 10.893], [2.869, 7.014, 5.608], [4.373, 0.444, 13.409], [7.788, 0.97, 8.686], [6.238, 1.427, 8.475], [0.658, 9.84, 6.059], [5.797, 6.563, 14.19], [2.009, 0.063, 5.504], [10.427, 6.211, 9.924], [0.725, 9.852, 7.668], [8.252, 0.455, 10.147], [7.237, 5.008, 12.616], [3.978, 0.544, 7.292], [3.627, 3.347, 5.917], [10.386, 5.865, 11.49], [0.538, 0.744, 9.989], [5.976, 8.555, 7.229], [4.214, 4.76, 5.318], [7.401, 4.099, 7.428], [8.812, 2.528, 15.12], [9.488, 6.899, 12.369], [3.885, 2.1, 9.53], [6.284, 5.062, 13.922], [1.167, 5.884, 8.915], [8.199, 4.052, 11.679], [3.629, 4.077, 11.525], [0.987, 9.804, 9.27], [9.763, 4.413, 11.818], [4.566, 9.791, 5.153], [4.319, 6.324, 5.813], [1.431, 5.819, 12.01], [2.538, 5.651, 9.679], [6.922, 4.446, 21.399], [9.51, 2.692, 22.497], [4.259, 9.695, 22.49], [2.786, 4.594, 17.73], [9.512, 9.692, 22.495], [8.363, 0.946, 22.923], [5.513, 6.193, 20.914], [2.791, 6.194, 21.11], [1.676, 4.445, 21.401], [5.509, 6.087, 18.775], [6.722, 4.522, 19.187], [0.367, 2.46, 18.766], [9.509, 6.191, 22.497], [5.553, 4.448, 22.874], [6.499, 7.973, 19.248], [9.302, 7.986, 19.142], [0.303, 7.947, 22.863], [4.389, 1.096, 18.779], [9.463, 3.106, 17.52], [1.676, 7.946, 21.394], [2.886, 2.662, 13.707], [8.361, 4.445, 22.925], [1.816, 0.269, 14.404], [0.302, 4.441, 22.871], [10.028, 8.583, 16.894], [4.363, 9.412, 17.438], [0.578, 9.487, 15.347], [2.943, 0.805, 17.489], [4.124, 4.476, 19.25], [6.925, 7.94, 21.395], [0.458, 7.793, 14.2], [2.789, 2.697, 21.113], [6.677, 1.033, 15.002], [4.482, 3.485, 17.014], [3.204, 5.421, 13.855], [0.264, 2.687, 20.915], [5.552, 2.847, 18.81], [8.043, 6.191, 21.103], [1.302, 5.795, 17.179], [5.51, 2.703, 20.914], [6.926, 0.945, 21.395], [2.788, 9.696, 21.102], [0.257, 9.477, 18.708], [5.552, 0.947, 22.862], [8.391, 1.184, 16.758], [5.83, 9.941, 18.77], [8.363, 7.938, 22.923], [9.681, 0.732, 18.28], [8.038, 2.697, 21.109], [3.112, 7.949, 22.92], [1.556, 0.795, 19.254], [4.259, 2.697, 22.5], [8.273, 7.681, 14.685], [1.673, 0.945, 21.396], [6.807, 1.106, 19.345], [3.112, 0.944, 22.921], [1.424, 7.875, 19.238], [0.261, 9.696, 20.91], [5.553, 7.946, 22.866], [8.858, 4.39, 16.036], [5.571, 2.706, 15.548], [3.112, 4.448, 22.931], [4.261, 6.196, 22.499], [0.185, 6.298, 18.709], [5.512, 9.691, 20.907], [7.367, 9.856, 17.391], [5.178, 3.851, 13.854], [1.214, 4.41, 19.261], [0.268, 6.19, 20.916], [1.931, 2.618, 17.446], [0.303, 0.94, 22.869], [8.035, 9.692, 21.113], [2.481, 7.086, 13.406], [6.793, 2.447, 17.16], [4.556, 7.879, 16.132], [9.398, 0.093, 15.228], [9.643, 0.136, 12.326], [8.38, 1.131, 13.544], [2.591, 5.168, 11.074], [9.004, 5.905, 17.503], [3.948, 6.336, 17.467], [8.142, 7.874, 17.476], [6.359, 6.917, 17.011], [1.567, 9.931, 17.081], [5.919, 10.336, 14.243], [2.923, 8.144, 15.079], [5.864, 8.936, 14.887], [9.73, 5.475, 14.662], [6.651, 0.055, 12.736], [6.754, 7.756, 14.436], [3.9, 1.28, 15.704], [3.602, 3.987, 13.279]]}, "structure_after_r2SCAN": {"cell_angstrom": [10.5, 10.5, 28.0], "elements": "Si O Si O O Si Si O Si O O O O Si O Si O O O O Si O Si O O Si Si Si O O O O Si O O Si O O O Si O O O Si O Si O O O O O O O Si Si O O O O O O O Si Si Si O Si O O Si O O Hf Hf Hf Hf Hf O O O Hf Hf O Hf Hf O O O O O O Hf O O O O O O Hf Hf O Hf O O O O O O Hf O O O Hf O Hf O Hf Hf O O O O O Hf O Hf O O O O O Hf Hf O Hf Hf O O O O O O O O Zr O Zr O O Zr Be O O Zr O O Be O O O O Be O Be", "tags": "11110010100100000000010111100001010100101010001010110011000111111111001122212222211122112112121211111212111212122212112122121212122112212111212211111111111111111111", "positions_angstrom": [[6.987, 4.744, 8.892], [5.579, 2.203, 11.46], [9.806, 0.055, 10.678], [8.244, 2.706, 12.216], [0.617, 8.298, 5.561], [5.634, 7.336, 8.242], [4.702, 3.218, 10.512], [6.863, 6.361, 8.691], [9.858, 7.124, 13.988], [8.092, 10.269, 7.637], [0.619, 5.64, 5.697], [4.864, 7.963, 9.516], [3.835, 1.949, 5.071], [0.667, 4.243, 6.527], [4.625, 6.351, 7.416], [8.202, 0.136, 6.043], [4.425, 3.103, 7.312], [7.179, 9.641, 5.231], [0.771, 4.534, 8.125], [8.822, 2.155, 8.272], [4.677, 1.736, 8.151], [5.629, 4.149, 9.566], [8.435, 2.931, 6.905], [2.574, 9.404, 9.635], [7.285, 4.706, 15.182], [3.44, 1.382, 14.118], [5.539, 0.653, 11.91], [1.352, 7.004, 6.157], [7.817, 1.752, 5.92], [5.42, 7.312, 5.069], [9.778, 3.491, 6.205], [10.361, 9.095, 10.115], [3.579, 0.453, 5.714], [8.093, 4.385, 10.024], [2.006, 3.444, 6.094], [3.915, 8.897, 10.435], [9.753, 10.49, 5.563], [1.272, 7.04, 7.79], [3.513, 8.131, 11.802], [5.799, 8.831, 5.636], [4.864, 10.188, 10.823], [2.869, 7.014, 5.608], [4.666, 0.554, 13.336], [7.788, 0.97, 8.686], [6.238, 1.427, 8.475], [0.658, 9.84, 6.059], [6.123, 6.793, 14.074], [2.009, 0.063, 5.504], [10.562, 6.3, 9.94], [0.725, 9.852, 7.668], [8.295, 0.458, 10.138], [7.492, 5.201, 12.474], [3.978, 0.544, 7.292], [3.627, 3.347, 5.917], [10.596, 5.987, 11.503], [0.57, 0.82, 9.904], [5.976, 8.555, 7.229], [4.214, 4.76, 5.318], [7.401, 4.099, 7.428], [9.148, 2.741, 15.036], [9.719, 7.042, 12.376], [3.931, 2.142, 9.553], [6.577, 5.286, 13.793], [1.23, 5.873, 8.895], [8.416, 4.173, 11.591], [3.826, 4.199, 11.494], [1.057, 9.866, 9.249], [9.976, 4.526, 11.787], [4.566, 9.791, 5.153], [4.319, 6.324, 5.813], [1.648, 5.94, 12.006], [2.616, 5.609, 9.619], [7.444, 4.743, 21.24], [10.031, 2.99, 22.339], [4.78, 9.992, 22.332], [3.241, 4.852, 17.584], [10.033, 9.989, 22.336], [8.884, 1.243, 22.764], [6.034, 6.491, 20.756], [3.313, 6.492, 20.952], [2.197, 4.743, 21.243], [5.977, 6.363, 18.634], [7.206, 4.81, 19.018], [0.838, 2.746, 18.621], [10.03, 6.488, 22.338], [6.075, 4.745, 22.715], [6.992, 8.253, 19.093], [9.766, 8.265, 19.023], [0.824, 8.245, 22.705], [4.883, 1.382, 18.64], [9.89, 3.36, 17.425], [2.197, 8.243, 21.235], [3.198, 2.837, 13.61], [8.883, 4.743, 22.767], [2.144, 0.468, 14.252], [0.824, 4.738, 22.713], [10.503, 8.768, 16.802], [4.767, 9.675, 17.367], [0.963, 9.709, 15.24], [3.386, 1.058, 17.396], [4.604, 4.738, 19.102], [7.446, 8.238, 21.237], [0.76, 7.983, 14.14], [3.31, 2.995, 20.955], [6.976, 1.229, 14.869], [4.899, 3.716, 16.872], [3.483, 5.574, 13.842], [0.786, 2.985, 20.757], [6.02, 3.134, 18.65], [8.565, 6.489, 20.945], [1.773, 6.08, 17.012], [6.031, 3.001, 20.756], [7.447, 1.243, 21.237], [3.31, 9.993, 20.944], [0.712, 9.738, 18.579], [6.073, 1.244, 22.704], [8.832, 1.428, 16.71], [6.298, 10.227, 18.626], [8.884, 8.235, 22.764], [10.168, 1.004, 18.181], [8.559, 2.994, 20.95], [3.634, 8.246, 22.762], [2.051, 1.089, 19.117], [4.781, 2.994, 22.342], [8.613, 7.859, 14.729], [2.194, 1.242, 21.238], [7.316, 1.396, 19.167], [3.634, 1.241, 22.763], [1.924, 8.171, 19.083], [0.782, 9.994, 20.751], [6.074, 8.243, 22.708], [9.157, 4.592, 15.975], [5.957, 2.927, 15.401], [3.633, 4.746, 22.772], [4.782, 6.493, 22.341], [0.666, 6.596, 18.534], [6.033, 9.988, 20.749], [7.818, 10.113, 17.258], [5.479, 4.069, 13.74], [1.702, 4.709, 19.104], [0.789, 6.488, 20.758], [2.369, 2.887, 17.301], [0.824, 1.238, 22.711], [8.556, 9.99, 20.955], [2.723, 7.219, 13.394], [7.24, 2.75, 16.987], [4.883, 8.143, 16.048], [9.778, 0.317, 15.181], [9.815, 0.219, 12.278], [8.663, 1.301, 13.497], [2.747, 5.24, 11.038], [9.438, 6.156, 17.404], [4.383, 6.602, 17.363], [8.58, 8.11, 17.346], [6.779, 7.177, 16.874], [1.977, 10.235, 16.935], [6.219, 10.516, 14.131], [3.236, 8.369, 15.011], [6.219, 9.147, 14.832], [10.079, 5.653, 14.628], [6.921, 0.162, 12.635], [7.092, 7.947, 14.417], [4.256, 1.505, 15.583], [3.882, 4.164, 13.207]]}, "run_times": ["melt and quench of 2 cells with the learned potential PET-MAD, 64 runs (164 atoms): 2,131 to 5,766 s each on 4 vCPUs (AMD EPYC, Intel Xeon).", "r²SCAN relaxation, 128 runs (164 atoms): 101 to 643 s each on 16 vCPUs (AMD EPYC, Intel Xeon).", "HSE06 single point, 4 runs (164 atoms): 531 to 794 s each on 16 vCPUs (AMD EPYC, Intel Xeon)."]}